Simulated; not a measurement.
{"formula": "Rh2AuIn", "space_group": "P4/mmm", "property": "optical response and colour of a metal", "method": {"name": "r²SCAN", "program": "dft", "known_error": "In our tests on 21 metals, its reflectance near 633 nm missed the measured one by 4 percentage points in the median, but by 19 to 28 in copper, TiN and AuAl₂, and in an earlier test by 38 in VN."}, "notes": ["The spectrum is that of independent particles, without local fields or spin–orbit coupling. The free electrons' damping isn't calculated, but taken as 0.1 eV. The transitions between bands are smeared by 0.1 eV, and their lifetimes, which would smooth peaks and dips, are left out.", "A reflectance is a flat surface's at normal incidence, and the colour is that of its mirror reflection in daylight. They and ε are means over polarisations. The film is free-standing and has that mean ε, and the sunlight is AM1.5G. The sphere is far smaller than the wavelength, and a value for a range is a mean over photon energy.", "r²SCAN puts the filled d bands of Au too high, so any transitions from them begin too low, in a true metal by some tenths of an eV. These are the figures of the magnetic order that is given, and can change much with that order. The plasma energy and colour can be far off if the moments are false.", "The lowest plasmon is taken as the first energy at which ε₁ rises through zero with an ε₂ under 2, or under 5 if that zero is sharp.", "The remaining notes are on the crystal's structure and ground state.", "The magnetic orders were compared without spin–orbit coupling, which is strong on Rh, and can change which is lowest."], "caution": "The crystal's structure or ground state is in some doubt; see the notes after the results.", "structure": {"cell": {"a": 4.419, "c": 3.283}, "sites": [["Rh", "2e", 0, 0.5, 0.5], ["Au", "1a", 0, 0, 0], ["In", "1c", 0.5, 0.5, 0]], "relaxed_in": "r²SCAN", "starting_structure": "a calculated one from the Alexandria database"}, "values": {"unscreened_plasma_energy_of_free_electrons_eV": 4.58, "polarisation_of_plasmon_and_onset": "none, as they are those of the mean ε", "lowest_plasmon_eV": null, "interband_onset_eV": null, "reflectance_percent": {"450 nm": 52, "550 nm": 56, "633 nm": 59, "650 nm": 59}, "permittivity_at_633_nm": {"ε1": -4.5, "ε2": 21}, "interband_ε2": {"0.5 eV": 48, "0.75 eV": 36, "1 eV": 38, "1.25 eV": 32, "1.5 eV": 28, "2 eV": 20, "3 eV": 12, "5 eV": 6.2}, "plasmonic_quality_−ε1/ε2_at_633_nm": 0.22, "colour_CIELAB": {"L*": 80, "a*": 0, "b*": 4, "C*": 4}, "sunlight_absorbed_by_an_opaque_piece_percent": 39, "daylight_through_a_10_nm_film_percent": 24, "width_of_hyperbolic_range_eV": 0.0, "absorption_of_a_small_sphere_in_water_um2_per_um3": {"400 to 700 nm": 17, "700 to 1350 nm": 4.9}, "mean_interband_ε2_from_800_to_2500_nm": 35}, "ground_state": {"method": "r²SCAN", "program": "dft", "energy_above_hull_meV_per_atom": 82, "magnetic_order": "ferromagnetic"}, "notes_on_the_results": {"notes": ["The mean ε₁ first rises through zero at 4.28 eV, but with an ε₂ of 6.1 that is too damped to count as a plasmon. The mean ε has no plasmon up to 24 eV.", "Up to 8 eV, the mean ε₂ of the transitions between bands has a local peak of 7.4 at 6.8 eV. It is already over 1 at 0.3 eV, the lowest energy that is looked at, so no onset is given.", "The absorption of a small sphere of it in water has no strong, clear peak between 0.5 and 5 eV, but rises to 58 μm² per μm³ by 5 eV. The sphere's plasmon needs ε₁ near −3.5 and a small ε₂.", "From 0.73 eV to 1.02 eV, ε₁ is negative for one polarisation and positive for another, and that is the widest of several such stretches. But to count as hyperbolic it has to be larger in size than ε₂ in both, and no such range is 0.05 eV wide. Within that stretch it comes nearest at 0.84 eV, where ε is −16 + 36i across c and 6.1 + 47i along c.", "The remaining notes are on the crystal's structure and ground state.", "DFT often gives a metal weak moments that the real one lacks, so this one's may not be real."]}, "run_times": {"this_property": ["r²SCAN single point with independent-particle optics (4 atoms, 3,240 k-points, 810-point k-mesh for the optics, 64 bands, k·p interpolation between the k-points, spin-polarised): 91 s on 4 vCPUs (AMD EPYC)."]}}